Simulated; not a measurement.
{"property": "hyperfine couplings of a paramagnetic defect, as ESR and ENDOR would see them", "host": "wurtzite GaN", "formula": "GaN", "defect": "Mg on a site of Ga next to a vacancy of Ga", "symbol": "Mg_Ga–v_Ga", "charge": -1, "spin_S": "3/2", "method": "Every coupling is calculated by DFT, and not measured, in the plane-wave PAW program VASP 6.6.1 (a patched build), with the tensors as in Szász, Hornos, Marsman and Gali (Phys. Rev. B 88, 075202). Each is under its method's name: the screened hybrid HSE06; DD-PBE0, an unscreened hybrid with a share of 1/ε∞ = 0.184 of exact exchange (with ε∞ from r²SCAN in our DFT code); the meta-GGA r²SCAN; or the GGA PBEsol. With less exact exchange a trapped carrier tends to spread further. The cell has 156 sites, on r²SCAN's lattice from our DFT code, with the Γ point alone, a cutoff of 405 eV and the PAW files Ga_d_GW, Mg_pv and N. The starting structure and the spin came from an earlier search over sites, shapes and spins, in r²SCAN and HSE06 in our DFT code. HSE06 relaxed it at that spin, aiming at forces under 0.05 eV/Å. Each method was then made self-consistent at that one structure and spin, from HSE06's orbitals. To show the one k-point's error, which is probably smaller in the hybrids, PBEsol was also run on a 2×2×2 Monkhorst–Pack mesh. The contact term includes VASP's perturbative term for the core's polarisation at N, which VASP finds with a GGA's potential in every method. It leaves out the frozen core's polarisation at Ga and Mg. No zero-field splitting is given, since this method can't give one for spins on heavier atoms or on separate anions. The calculation is scalar-relativistic, with no spin–orbit coupling, and so has no g shift and no orbital term. It has no vibrations either. Nuclear spins, moments and abundances are from EasySpin's table, after Stone (IAEA INDC(NDS)-0658 and 0650).", "lab_check": "For nuclei other than transition-metal guests' own, the method passed its check against 73 measured couplings of 45 centres: HSE06's median error in a coupling's size was 7%, with 65 within 30%. DD-PBE0's was 7%, r²SCAN's 10% and PBEsol's 19%. HSE06's median error in 16 measured quadrupole couplings' sizes was 8%, and 58 of 71 centres had the point group of their source's model. Signs weren't checked, and many of the measured values were read from abstracts or from others' tables. Another 8 measured centres have no finished calculation.", "known_error": "In tests in HSE06 on a few centres, the largest coupling of the atom with the most spin changed by up to 7% in a cell twice as large (5 centres, in SiC, AlN, Si₃N₄ and HfO₂), by up to 3% with a higher cutoff and finer grids (9 centres), and by under 1% when relaxed further (10). In the first two of those tests, weaker couplings changed by up to 11% and 6%. All of those were at the Γ point. For five more centres in smaller cells of InGaZnO₄, In₂O₃ and ZnO, three of them at a mean-value point, the higher cutoff and finer grids changed none by over 4%. In narrower gaps the spin reaches further, and the errors are larger: for Se⁺ in Si, in PBEsol, 512 sites on a mesh changed the nearest Si's coupling by about 20%, and a weaker one by over a factor of two. Each PAW file was tested on a few small radicals or free ions, against all-electron X2C in PySCF in the same functional, with the coupling's operator by our own code. Each isotope below has VASP's error in a for the worst test with s-like spin, and for the worst with pure p or d spin, whose a comes from polarisation alone, where there was such a test. Those errors are percentages of the all-electron HSE06 value, and a positive one lies on the side away from zero. With p or d spin, much of r²SCAN's and PBEsol's difference from HSE06 in a is this error in the core's treatment, so b and the atoms' spins compare the functionals more fairly. The field gradients weren't tested in that way. Quadrupole couplings of B, Zn, Ga, Ge and In may be somewhat off. Searching 61 defects again, with three times the random moves, found a lower state at 7 of their 183 stable charges (4%).", "definitions": "Couplings are for H = S·A·I, with the state's whole spin S, and include the sign of the isotope's magnetic moment. The isotropic part a is the contact term. The axial part b is half of the dipolar principal value of largest size, so an axial tensor has a + 2b along its axis and a − b across it. At g = 2, 28.0 MHz splits a line by 1 mT. Vzz is the electric field gradient's principal value of largest size, and η is |Vxx − Vyy|/|Vzz|. In the methods other than HSE06, b and Vzz are from the principal values whose axes lie nearest to HSE06's. An atom's spin is the net spin, in electrons, of all the space that is nearer to it than to any other atom, so a vacancy's is shared among its neighbours. The parts by angular momentum are those within its PAW sphere, which misses much of a diffuse orbital and can take in some of a neighbour's. Places are in Å from the defect's middle. They and the axes are in the Cartesian frame of the primitive cell below. A small v is a vacancy.", "notes": ["Another state, with Sz = 1/2, was relaxed too, and in HSE06 lies 0.04 eV above this one. That one has opposed spins, and so is a mixture of spin states, whose own energies usually lie further apart."], "structure_in_HSE06": {"in_words": "One Mg lies on a 4-fold site of Ga, with 4 N at 2.01 to 2.06 Å. A 4-fold site of Ga is empty, 3.17 Å from the Mg.", "atoms_as_element_x_y_z_spin": ["Mg 0.82 -0.47 1.28 0.00", "N -0.89 0.52 0.88 0.85", "N -2.47 -0.48 -1.93 0.23", "N 0.78 -2.39 0.65 0.00", "N 2.46 0.53 0.65 0.00", "N 0.77 -0.45 3.34 0.02", "N -0.82 2.54 -1.99 0.81", "N 1.00 -0.57 -1.99 0.83"]}, "spin_on_all_atoms_by_element": {"HSE06": {"Ga": -0.04, "Mg": 0.0, "N": 3.03}, "DD-PBE0": {"Ga": -0.03, "Mg": 0.0, "N": 3.02}, "r²SCAN": {"Ga": -0.05, "Mg": 0.0, "N": 3.04}, "PBEsol": {"Ga": 0.02, "Mg": 0.0, "N": 2.98}, "PBEsol on the mesh": {"Ga": 0.02, "Mg": 0.0, "N": 2.98}}, "isotopes": {"²⁵Mg": {"I": "5/2", "γ/2π_MHz/T": -2.608, "Q_barn": 0.199, "natural_abundance_percent": 10.0, "tests_on_radicals": {"with s-like spin": {"all_electron_a_in_HSE06_MHz": -177, "VASP's_error_percent": {"HSE06": 0, "r²SCAN": -6, "PBEsol": 0}}, "VASP's_error_in_b_in_HSE06_percent": 1}}, "⁶⁹Ga": {"I": "3/2", "γ/2π_MHz/T": 10.248, "Q_barn": 0.171, "natural_abundance_percent": 60.108, "tests_on_radicals": {"with s-like spin": {"all_electron_a_in_HSE06_MHz": 1783, "VASP's_error_percent": {"HSE06": -1, "r²SCAN": -3, "PBEsol": 0}}, "with pure p spin": {"all_electron_a_in_HSE06_MHz": -310, "VASP's_error_percent": {"HSE06": 22, "r²SCAN": 31, "PBEsol": 5}}, "VASP's_error_in_b_in_HSE06_percent": -2}}, "¹⁴N": {"I": "1", "γ/2π_MHz/T": 3.078, "Q_barn": 0.02044, "natural_abundance_percent": 99.632, "tests_on_radicals": {"with s-like spin": {"all_electron_a_in_HSE06_MHz": 127, "VASP's_error_percent": {"HSE06": 2, "r²SCAN": 13, "PBEsol": 5}}, "with pure p spin": {"all_electron_a_in_HSE06_MHz": 26.2, "VASP's_error_percent": {"HSE06": 6, "r²SCAN": 67, "PBEsol": 22}}, "VASP's_error_in_b_in_HSE06_percent": 3}}}, "about_the_shells": "No symmetry was imposed on the runs. The approximate point group has those of the crystal's operations that keep the nearby atoms within 0.07 Å (0.2 Å in a flexible network, if its bonds match), and the main spins and their couplings within 15%, in HSE06 or on a mesh if one was run. Spins and tensors are averaged over it, since the supercell and its k-point often have less symmetry than the defect. Where they split like nuclei by more than that, the group found is too low. A shell is the nuclei of one element that lie about as far from the defect's middle and whose principal values match within about 5% of the largest, by symmetry or by chance. Its values are their mean, and its place, neighbours and axis are those of one of them. Only the defect's own atoms, those with the most spin and the most strongly coupled are given, and none that lies nearly as close to the defect's image in the next cell. The values are for one frozen structure, whose spin can be gathered on fewer atoms than ESR finds. A real centre that hops or tunnels between like distortions shows their average, and one on another of the host's sites may differ.", "approximate_point_group": "C1", "shells": [{"nucleus": "²⁵Mg", "count": 1, "role": "the defect's own", "place_Å": "0.82 -0.47 1.28", "from_the_nearest_atom_with_the_most_spin_Å": 2.01, "neighbours": "4 N at 2.01 to 2.06 Å", "spin_on_each_atom": {"HSE06": 0.003, "DD-PBE0": 0.003, "r²SCAN": 0.001, "PBEsol": 0.003, "PBEsol on the mesh": 0.003}, "spin_in_its_sphere_in_HSE06": {"s": -0.002, "p": -0.001, "d": 0.001}, "isotropic_a_MHz": {"HSE06": 1.22, "DD-PBE0": 1.2, "r²SCAN": 1.26, "PBEsol": 1.17, "PBEsol on the mesh": 1.18}, "axial_b_MHz": {"HSE06": -0.14, "DD-PBE0": -0.14, "r²SCAN": -0.13, "PBEsol": -0.14, "PBEsol on the mesh": -0.14}, "principal_values_in_HSE06_MHz": [1.42, 1.31, 0.93], "axis_of_b_in_HSE06": "0.85 -0.51 -0.13", "quadrupole_coupling_eQVzz/h_MHz": {"HSE06": 4.65, "DD-PBE0": 4.63, "r²SCAN": 4.69, "PBEsol": 4.63, "PBEsol on the mesh": 4.61}, "η_in_HSE06": 0.26}, {"nucleus": "⁶⁹Ga", "count": 1, "place_Å": "-0.83 2.36 1.31", "from_the_nearest_atom_with_the_most_spin_Å": 1.89, "neighbours": "4 N at 1.89 to 1.96 Å", "spin_on_each_atom": {"HSE06": -0.002, "DD-PBE0": -0.001, "r²SCAN": -0.004, "PBEsol": 0.001, "PBEsol on the mesh": 0.001}, "spin_in_its_sphere_in_HSE06": {"s": -0.006, "p": -0.01, "d": 0.011}, "isotropic_a_MHz": {"HSE06": -36.7, "DD-PBE0": -35.0, "r²SCAN": -37.9, "PBEsol": -32.6, "PBEsol on the mesh": -32.4}, "axial_b_MHz": {"HSE06": 0.75, "DD-PBE0": 0.71, "r²SCAN": 0.68, "PBEsol": 0.59, "PBEsol on the mesh": 0.6}, "principal_values_in_HSE06_MHz": [-38.0, -36.9, -35.2], "axis_of_b_in_HSE06": "-0.11 0.77 -0.63", "quadrupole_coupling_eQVzz/h_MHz": {"HSE06": -12.1, "DD-PBE0": -12.3, "r²SCAN": -12.5, "PBEsol": -13.3, "PBEsol on the mesh": -13.3}, "η_in_HSE06": 0.89}, {"nucleus": "¹⁴N", "count": 1, "place_Å": "1.00 -0.57 -1.99", "from_the_nearest_atom_with_the_most_spin_Å": 3.6, "neighbours": "3 Ga at 1.93 to 1.94 Å", "spin_on_each_atom": {"HSE06": 0.828, "DD-PBE0": 0.793, "r²SCAN": 0.774, "PBEsol": 0.651, "PBEsol on the mesh": 0.661}, "spin_in_its_sphere_in_HSE06": {"s": 0.023, "p": 0.528}, "isotropic_a_MHz": {"HSE06": 12.0, "DD-PBE0": 10.9, "r²SCAN": 19.4, "PBEsol": 7.86, "PBEsol on the mesh": 8.02}, "core's_part_of_a_in_HSE06_MHz": -12.8, "axial_b_MHz": {"HSE06": 12.5, "DD-PBE0": 12.1, "r²SCAN": 11.9, "PBEsol": 9.68, "PBEsol on the mesh": 9.88}, "principal_values_in_HSE06_MHz": [37.0, -0.55, -0.5], "axis_of_b_in_HSE06": "0.83 -0.46 -0.32", "quadrupole_coupling_eQVzz/h_MHz": {"HSE06": 4.06, "DD-PBE0": 3.79, "r²SCAN": 3.58, "PBEsol": 2.46, "PBEsol on the mesh": 2.57}, "η_in_HSE06": 0.04}, {"nucleus": "⁶⁹Ga", "count": 1, "place_Å": "-2.46 -0.45 1.30", "from_the_nearest_atom_with_the_most_spin_Å": 1.89, "neighbours": "4 N at 1.89 to 1.97 Å", "spin_on_each_atom": {"HSE06": -0.004, "DD-PBE0": -0.003, "r²SCAN": -0.005, "PBEsol": 0.0, "PBEsol on the mesh": 0.0}, "spin_in_its_sphere_in_HSE06": {"s": -0.006, "p": -0.011, "d": 0.01}, "isotropic_a_MHz": {"HSE06": -36.0, "DD-PBE0": -34.5, "r²SCAN": -37.3, "PBEsol": -32.8, "PBEsol on the mesh": -32.3}, "axial_b_MHz": {"HSE06": 0.52, "DD-PBE0": 0.49, "r²SCAN": 0.52, "PBEsol": 0.47, "PBEsol on the mesh": 0.49}, "principal_values_in_HSE06_MHz": [-36.9, -36.2, -35.0], "axis_of_b_in_HSE06": "0.59 0.22 0.78", "quadrupole_coupling_eQVzz/h_MHz": {"HSE06": 14.5, "DD-PBE0": 14.5, "r²SCAN": 14.5, "PBEsol": 14.5, "PBEsol on the mesh": 14.5}, "η_in_HSE06": 0.82}, {"nucleus": "¹⁴N", "count": 1, "place_Å": "-0.82 2.54 -1.99", "from_the_nearest_atom_with_the_most_spin_Å": 3.51, "neighbours": "3 Ga at 1.93 Å", "spin_on_each_atom": {"HSE06": 0.805, "DD-PBE0": 0.764, "r²SCAN": 0.742, "PBEsol": 0.623, "PBEsol on the mesh": 0.632}, "spin_in_its_sphere_in_HSE06": {"s": 0.023, "p": 0.516}, "isotropic_a_MHz": {"HSE06": 12.2, "DD-PBE0": 11.0, "r²SCAN": 19.0, "PBEsol": 7.94, "PBEsol on the mesh": 8.12}, "core's_part_of_a_in_HSE06_MHz": -12.5, "axial_b_MHz": {"HSE06": 12.2, "DD-PBE0": 11.7, "r²SCAN": 11.5, "PBEsol": 9.3, "PBEsol on the mesh": 9.47}, "principal_values_in_HSE06_MHz": [36.6, -0.07, -0.03], "axis_of_b_in_HSE06": "0.03 0.95 -0.31", "quadrupole_coupling_eQVzz/h_MHz": {"HSE06": 3.88, "DD-PBE0": 3.56, "r²SCAN": 3.33, "PBEsol": 2.23, "PBEsol on the mesh": 2.33}, "η_in_HSE06": 0.03}, {"nucleus": "¹⁴N", "count": 1, "role": "the one with the most spin in HSE06", "place_Å": "-0.89 0.52 0.88", "neighbours": "2 Ga at 1.89 Å and 1 Mg at 2.01 Å", "spin_on_each_atom": {"HSE06": 0.848, "DD-PBE0": 0.828, "r²SCAN": 0.822, "PBEsol": 0.742, "PBEsol on the mesh": 0.747}, "spin_in_its_sphere_in_HSE06": {"s": 0.022, "p": 0.534}, "isotropic_a_MHz": {"HSE06": 11.0, "DD-PBE0": 10.2, "r²SCAN": 19.1, "PBEsol": 8.45, "PBEsol on the mesh": 8.43}, "core's_part_of_a_in_HSE06_MHz": -12.8, "axial_b_MHz": {"HSE06": 12.5, "DD-PBE0": 12.3, "r²SCAN": 12.3, "PBEsol": 10.5, "PBEsol on the mesh": 10.7}, "principal_values_in_HSE06_MHz": [36.1, -1.54, -1.49], "axis_of_b_in_HSE06": "0.11 -0.04 0.99", "quadrupole_coupling_eQVzz/h_MHz": {"HSE06": 4.86, "DD-PBE0": 4.71, "r²SCAN": 4.58, "PBEsol": 3.78, "PBEsol on the mesh": 3.87}, "η_in_HSE06": 0.56}, {"nucleus": "⁶⁹Ga", "count": 1, "place_Å": "0.77 -0.45 -3.90", "from_the_nearest_atom_with_the_most_spin_Å": 5.15, "neighbours": "4 N at 1.93 to 1.95 Å", "spin_on_each_atom": {"HSE06": -0.003, "DD-PBE0": -0.002, "r²SCAN": -0.004, "PBEsol": 0.001, "PBEsol on the mesh": 0.001}, "spin_in_its_sphere_in_HSE06": {"s": -0.006, "p": -0.011, "d": 0.01}, "isotropic_a_MHz": {"HSE06": -33.0, "DD-PBE0": -31.3, "r²SCAN": -33.9, "PBEsol": -27.7, "PBEsol on the mesh": -27.6}, "axial_b_MHz": {"HSE06": 1.04, "DD-PBE0": 1.03, "r²SCAN": 1.0, "PBEsol": 1.07, "PBEsol on the mesh": 1.08}, "principal_values_in_HSE06_MHz": [-34.4, -33.6, -30.9], "axis_of_b_in_HSE06": "0.73 -0.41 0.55", "quadrupole_coupling_eQVzz/h_MHz": {"HSE06": -8.61, "DD-PBE0": -8.54, "r²SCAN": -8.34, "PBEsol": -8.69, "PBEsol on the mesh": -8.68}, "η_in_HSE06": 0.93}, {"nucleus": "⁶⁹Ga", "count": 1, "place_Å": "0.82 3.24 -1.25", "from_the_nearest_atom_with_the_most_spin_Å": 3.85, "neighbours": "4 N at 1.93 to 1.95 Å", "spin_on_each_atom": {"HSE06": -0.004, "DD-PBE0": -0.003, "r²SCAN": -0.005, "PBEsol": -0.001, "PBEsol on the mesh": 0.0}, "spin_in_its_sphere_in_HSE06": {"s": -0.006, "p": -0.01, "d": 0.009}, "isotropic_a_MHz": {"HSE06": -33.0, "DD-PBE0": -31.2, "r²SCAN": -33.3, "PBEsol": -26.6, "PBEsol on the mesh": -25.9}, "axial_b_MHz": {"HSE06": -0.41, "DD-PBE0": -0.47, "r²SCAN": -0.36, "PBEsol": -0.67, "PBEsol on the mesh": -0.66}, "principal_values_in_HSE06_MHz": [-33.9, -32.9, -32.3], "axis_of_b_in_HSE06": "-0.43 0.35 0.83", "quadrupole_coupling_eQVzz/h_MHz": {"HSE06": 10.7, "DD-PBE0": 10.6, "r²SCAN": 10.4, "PBEsol": 10.4, "PBEsol on the mesh": 10.3}, "η_in_HSE06": 0.16}], "agreement_between_methods": {"about": "Each is against HSE06. The overlap is 1 − Σ|s − s′|/Σ(|s| + |s′|) over all atoms, and is 1 where their spins are the same. The counts and the mean are over the shells above that have a principal value of 5 MHz or more in HSE06, and the mean is of the changes' sizes, in the principal value whose axis lies nearest to that of HSE06's largest.", "DD-PBE0": {"overlap_of_the_atoms'_spins": 0.97, "shells_with_the_same_sign_of_a": "7 of 7", "same_strongest_shell": true, "mean_change_in_the_largest_principal_value_percent": 5}, "r²SCAN": {"overlap_of_the_atoms'_spins": 0.95, "shells_with_the_same_sign_of_a": "7 of 7", "same_strongest_shell": false, "mean_change_in_the_largest_principal_value_percent": 9}, "PBEsol": {"overlap_of_the_atoms'_spins": 0.85, "shells_with_the_same_sign_of_a": "7 of 7", "same_strongest_shell": false, "mean_change_in_the_largest_principal_value_percent": 17}}, "host_crystal": {"space_group": "P6_3mc", "primitive_cell_Å": ["3.1839 0.0000 0.0000", "-1.5920 2.7574 0.0000", "0.0000 0.0000 5.1846"], "supercell_matrix": [[3, -1, 1], [-2, -3, 2], [1, -2, -2]], "nearest_image_Å": 12.6}, "run_times": ["a rough start in PBEsol or PBEsol+U, an HSE06 relaxation, and the couplings in HSE06 and then in the three other methods, and in PBEsol on a mesh, in VASP (155 atoms): 6,119 s on 32 vCPUs (AMD EPYC).", "a rough start in PBEsol or PBEsol+U and an HSE06 relaxation of the other state, in VASP (155 atoms): 2,789 s on 32 vCPUs (AMD EPYC)."]}